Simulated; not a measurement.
{"formula": "Mg2CrWO6", "space_group": "P2_1/c", "property": "band gap and magnetic moments under pressure", "method": {"name": "r²SCAN+U (U = 1 eV on Cr and 3 eV on W), from cells of slightly less and more volume with the shape and atoms relaxed, at 0 K", "program": "dft", "known_error": "In our tests of r²SCAN on nine mostly stiff crystals without moments, the gap's dE/d ln V was on average 1.0 eV from the measured one and its dE/dP 7 meV per GPa, though a soft crystal's error per GPa can be many times that, and those tests say nothing of a magnet's slopes."}, "notes": ["The slopes leave out spin–orbit coupling, which can change them.", "The remaining notes are on the crystal's structure and ground state.", "The gap in r²SCAN+U may be too narrow, but a U on Mo or W can also open a gap in a crystal that is really a metal.", "The magnetic orders were compared without spin–orbit coupling, which is strong on W, and can change which is lowest.", "r²SCAN+U can choose the wrong magnetic order, or give one to a crystal that really has none."], "caution": "Some of these results are doubtful; see the notes after them.", "structure": {"cell": {"a": 5.105, "b": 5.282, "c": 9.049, "beta": 124.13}, "sites": [["Mg", "4e", 0.2484, 0.0482, 0.7476], ["Cr", "2a", 0, 0, 0], ["W", "2d", 0.5, 0, 0.5], ["O", "4e", 0.126, 0.0765, 0.251], ["O", "4e", 0.2436, 0.6781, 0.0609], ["O", "4e", 0.3937, 0.1824, 0.0718]], "relaxed_in": "r²SCAN+U (U = 1 eV on Cr and 3 eV on W)", "starting_structure": "a calculated one from the Alexandria database"}, "values": {"gap_slope_with_pressure_meV_per_GPa": 4.1, "gap_slope_with_log_volume_eV": -0.8, "least_direct_gap_slope_with_log_volume_eV": 0.03, "log_moment_slope_with_log_volume": 0.14, "hydrostatic_bulk_modulus_GPa": 196}, "ground_state": {"method": "r²SCAN+U", "program": "dft", "energy_above_hull_meV_per_atom": 104, "band_gap_eV": 0.97, "band_gap_with_spin_orbit_eV": 0.96, "magnetic_order": "ferromagnetic"}, "notes_on_the_results": {"notes": ["With 2% less and more volume (steps of 0.02 in ln V), and the shape and atoms relaxed, in the same magnetic order, the pressure changes by +4.08 and −3.77 GPa, which is a bulk modulus of 196 GPa. Each 1% of volume changes a by 0.38%, b by 0.25% and c by 0.36%, and the angles too.", "The r²SCAN+U gap changes by +14 meV when squeezed and by −18 meV when stretched, so dE/d ln V is −0.80 eV and dE/dP is 4.1 meV per GPa.", "The least direct gap changes by −3 meV when squeezed and by −2 meV when stretched, so its dE/d ln V is 0.03 eV and its dE/dP is −0.1 meV per GPa. The two sides differ, so that slope is rough.", "The integral of the spin density's size, which is 0.42 μB per atom, changes by −0.27% when squeezed and by +0.30% when stretched, so d ln m/d ln V is 0.14. The net moment doesn't change.", "A slope of under 1 eV in the volume is within the method's error, so even its sign is unsure.", "The remaining notes are on the crystal's structure and ground state.", "Another structure of this formula, one from the Materials Project in space group P1, lies 22 meV per atom below the crystal.", "The lowest calculated mixture of competing phases rests on the fitted energy of W, with which that metal's compounds are usually off by 0.1 eV for each of its atoms, and seldom by over 0.3. Alloys and other metal-rich compounds of W are left out in r²SCAN+U, and one of them might lower the mixture.", "The gap depends on the magnetic order: on the k-points of the final runs in r²SCAN+U, an order with opposed spins at +6.1 meV per Cr or W atom has a gap about 0.3 eV wider than the given order's."]}, "run_times": {"this_property": ["r²SCAN+U relaxation in a fixed cell, 7 runs (20 atoms, 200 k-points, spin-polarised): from 38 s (2 steps) to 1.9 min (5 steps) on 16 vCPUs (Intel Xeon), summing to 7.8 min.", "r²SCAN+U single point with band energies, 3 runs (20 atoms, 200 k-points, bands at 55 k-points, spin-polarised): 22 to 33 s each on 16 vCPUs (Intel Xeon), summing to 82 s.", "Together these used 2.4 vCPU-hours."]}}